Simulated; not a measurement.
{"subject": "A step of wet etching: the W–O bond of WO₂(OH)–OWO₂OH, attacked in water by H₃PO₄, with 6 further water molecules", "context": "The cluster is a free molecule that stands for one site of WO₃, as on the metal in an oxidising bath, with no lattice to hold it. A metal starts with at most four neighbours here, fewer than it has in many solids, and so may react far more easily than its film. Its levels include its uptake of water, which is taken to be fast, so they aren't like for like with a nonmetal's. It can take up only the case's own few waters, which it shares with any second metal, so it may still have too few. The etchant is met in hot phosphoric acid. Clusters and etchants are crossed systematically, so this needn't be a workable etch, and one step's rate isn't a film's etch rate.", "cluster_smiles": "[O]=[W](=[O])([OH])[O:2][W:1](=[O])(=[O])[OH]", "etchant_smiles": "[OH:3]P(O)(O)=O", "numbered_atoms": "1 is the centre, 2 leaves it, and 3 or an atom like it attacks. Protons on N, O, S and halogens are free to move, so the names are of the starting forms.", "total_charge": 0, "method": {"search": "A learned potential (OrbMol-v2), with a correction for the solvent that we fitted to DFT, searched at random for the complexes, intermediates and saddles, with protons passing directly or by way of the other molecules. It kept only paths on which the named etchant breaks the named bond, though a water may bind the centre too, and which leave the cluster's other bonds whole. So an attack by another of the molecules, on another bond or on a capping group may be faster. It also left out structures with a further bridge to a metal, which can be much lower. Most of that search ran on a quicker network that we taught to copy the potential, which then refined the lowest. A second search tried more of the waters on each metal, and other ways of sharing them and their protons, at the minima and saddles of the likelier paths, and a third did so again at those that then seemed to decide the barrier. DFT converged those that seemed clearly lower, and ωB97M-V chose among them. B3LYP-D4 binds each of a metal's ligands about 10 kJ/mol more weakly than ωB97M-V. That, and its liking for H₃O⁺, were then allowed for in choosing those forms, the paths and the side wells. All structures are closed shells, so no path by way of radicals, or of the solid's own electrons and holes, was searched.", "structures_and_vibrations": "B3LYP-D4 in PySCF, in a C-PCM continuum of water with SMD's radii (but at least 2 Å for metals), then converged the lowest candidates, followed each saddle downhill to both its ends by relaxations in short steps, and gave the vibrations, by differences of its forces. Its basis is def2-SVP on H to F, and def2-TZVP on heavier atoms without the main groups' f functions, with diffuse functions on N, chalcogens and halogens. Every structure, vibration and energy here is from DFT or beyond. ", "energies": "Final energies are single points by PySCF, in the def2-TZVPD basis with density fitting, in SMD's continuum of water at 25 °C, with SMD18's radii for Br and I and at least 2 Å for each metal. Elements past Kr have def2's scalar-relativistic core potentials, and there is no other relativity, no spin–orbit coupling and no counterpoise correction. The second continuum is C-PCM, with 1.2 times the van der Waals radii (1.32 Å for H, and at least 2.4 Å for metals) and no surface tensions. The values in a vacuum are on the same structures. There most ions with two or more negative charges don't bind their last electrons, which only the basis holds in. CCSD(T) is a composite estimate of its basis limit in a vacuum, with ωB97M-V's solvation energy added: Hartree–Fock in quadruple zeta, MP2's correlation extrapolated from triple and quadruple zeta (both by PySCF), and Psi4's DLPNO-CCSD(T) less its local MP2 in triple zeta, with its normal cut-offs, but for a tight one on pairs and looser ones on triples. The bases are jun-cc-pV(n+d)Z for H, B to F and Al to Cl, cc-pwCVnZ for the d block, and aug-cc-pwCVnZ less its highest diffuse shell for the heavier p block, with core potentials from Cu on. The d block's outer cores and the heavier p block's d shells are correlated, and other cores are frozen. On 14 small reactions of ours, the local approximation was 0.014 eV (0.6% of their mean size) from canonical CCSD(T) on average, and at most 0.04 eV (3%), and bound every complex a little too weakly.", "charges_and_bond_orders": "Charges, Wiberg's bond orders (both in intrinsic atomic orbitals) and frontier levels are ωB97M-V's in SMD. Atoms are numbered by their lines in that point's own structure, and angles are in degrees.", "free_energies": "A free energy adds to each method's energy the zero-point and thermal terms of a rigid rotor and harmonic oscillator, with Grimme's free-rotor entropy for soft modes, at 1 mol/L. Each state is the lowest arrangement that was found for it, with no symmetry number or entropy of conformers, so values are for one bond. Changes of conformer and of hydrogen bonds, the moves of protons away from an intermediate's centre or within the reactants' and products' complexes, and a metal's uptake of water are all taken to be fast.", "barriers_and_rates": "The barrier is the largest rise in free energy along the path, from the separate reactants, their complex, or any intermediate that is reached before that rise's top. B3LYP-D4, with estimated thermal terms, judges which minima off the path are so reached. But where such a minimum seemed deep enough to raise the barrier, and its way in lay within about 30 kJ/mol of that top, ωB97M-V at 25 °C settles it for all methods. Every method's barrier is along the path that is lowest by ωB97M-V, which needn't be its own lowest. Rates are Eyring's, with no tunnelling or recrossing. The continuum is that of pure water at 25 °C at every temperature, which is a rough stand-in for a hot or concentrated bath, and its own entropy is counted in the energy. Bringing molecules together costs a gas's entropy here, so a barrier from the separate reactants probably grows too fast with temperature, by roughly 15 kJ/mol in 100 K, and these rates give no reliable activation energy."}, "known_errors": "These calculations missed their check against measurements, in every method. On 31 measured rates of molecules in water, ωB97M-V's barriers are 13 kJ/mol (17%) off on average, which is over a hundredfold in rate. It orders 49 of 53 clearly different pairs of molecules' rates rightly, but its differences are about as far off as the measured ones are large. Against 19 etch rates of Si, Ge and their compounds, each taken as one site's barrier, it's 27 kJ/mol (30%) off, and orders only 16 of 21 clear pairs rightly, so it doesn't predict selectivities. Its 22 activation energies are 30 kJ/mol (51%) too low on average. No molecule tested an oxidation, fluoride's attack on Si, or any bond of Si or Ge but Si–O, and nothing tested HfO₂, ZrO₂, a low-k film or any III–V compound but AlN. For metals, ωB97M-V's barriers are 15 kJ/mol (29%) too low on average for eight exchanges on dissolved Al and Ga. Against nine etch rates of metals' oxides they are 44 (54%) too low, and order only 8 of 14 clear pairs rightly. In our own tests, three new searches in place of the one, with an earlier and less thorough way of following them up, moved 102 barriers by 4 kJ/mol (6%) on average, 13 of them by over 10, and by at most 26. Converging and vibrating the structures again in a triple-zeta basis on every atom moved 21 smaller cases' barriers by 1.2 kJ/mol (1.4%) on average, and by at most 4. The forces leave out the grid's response. Adding it, on a finer grid, moved 34 structures' free energies by 0.3 kJ/mol on average (0.4% of a typical barrier), and by at most 3.", "separate_reactants": {"about": "The zero of every level is the cluster alone at 1 mol/L, and the etchant together with its waters at 1 mol/L, each in the continuum. Its metal has taken up no more water there, so the other levels include any that it then binds.", "cluster": {"centre": "W6", "centre's_charge": 2.16, "centre's_neighbours": [{"atoms": "W6–O5", "group": "O(W), which leaves", "length_ang": 1.892, "bond_order": 0.8, "charge": -0.81, "hydrogen_bonds_accepted": 0}, {"atoms": "W6–O7", "group": "OH", "length_ang": 1.877, "bond_order": 0.91, "charge": -0.78, "hydrogen_bonds_accepted": 0, "angle_from_the_leaving_atom": 113}, {"atoms": "W6–O8", "group": "O", "length_ang": 1.726, "bond_order": 1.68, "charge": -0.71, "hydrogen_bonds_accepted": 0, "angle_from_the_leaving_atom": 110}, {"atoms": "W6–O9", "group": "O", "length_ang": 1.725, "bond_order": 1.69, "charge": -0.71, "hydrogen_bonds_accepted": 0, "angle_from_the_leaving_atom": 109}], "highest_filled_eV": -11.31, "lowest_empty_eV": 0.129, "imaginary_modes_counted_as_real_per_cm": ["20i"]}, "etchant_with_its_waters": {"molecules": "H₃PO₄ + 6 H₂O", "highest_filled_eV": -11.023}}, "mechanism": "binding first: the metal takes a new group, beside its waters or in place of one, and the bond breaks afterwards", "lowest_path_found": [{"point": "the reactants' complex", "molecules": "W₂H₁₀O₁₁ + H₃PO₄ + 2 H₂O", "free_energy_at_25_C_kJ_per_mol": {"ωB97M-V": -55.5, "PBE0-D3(BJ)": -37.8, "r²SCAN-D4": -58.3, "LC-ωPBE-D3(BJ)": -58.8, "ωB97M-V in C-PCM": -99.1}, "energy_without_thermal_terms_by_ωB97M-V_kJ_per_mol": -139.9, "centre": "W6", "centre's_charge": 2.08, "centre's_neighbours": [{"atoms": "W6–O5", "group": "O(W), which leaves", "length_ang": 1.915, "bond_order": 0.77, "charge": -0.83, "hydrogen_bonds_accepted": 0}, {"atoms": "W6–O7", "group": "O", "length_ang": 1.745, "bond_order": 1.59, "charge": -0.7, "hydrogen_bonds_accepted": 1, "angle_from_the_leaving_atom": 101}, {"atoms": "W6–O8", "group": "O", "length_ang": 1.752, "bond_order": 1.56, "charge": -0.74, "hydrogen_bonds_accepted": 1, "angle_from_the_leaving_atom": 96}, {"atoms": "W6–O9", "group": "OH", "length_ang": 1.936, "bond_order": 0.78, "charge": -0.83, "hydrogen_bonds_accepted": 0, "angle_from_the_leaving_atom": 151}, {"atoms": "W6–O16", "group": "OH₂", "length_ang": 2.34, "bond_order": 0.22, "charge": -0.74, "hydrogen_bonds_accepted": 0, "angle_from_the_leaving_atom": 81}, {"atoms": "W6–O18", "group": "OH₂", "length_ang": 2.29, "bond_order": 0.24, "charge": -0.75, "hydrogen_bonds_accepted": 0, "angle_from_the_leaving_atom": 77}]}, {"point": "saddle 1", "what": "Between the two ends of its descents, W6–O10 forms.", "unstable_mode_per_cm": "75i", "that_mode_mostly_changes": ["W6–O10"], "free_energy_at_25_C_kJ_per_mol": {"ωB97M-V": -30.4, "PBE0-D3(BJ)": -18.7, "r²SCAN-D4": -34.9, "LC-ωPBE-D3(BJ)": -34.8, "ωB97M-V in C-PCM": -66.2}, "energy_without_thermal_terms_by_ωB97M-V_kJ_per_mol": -120.2, "centre": "W6", "centre's_charge": 2.11, "centre's_neighbours": [{"atoms": "W6–O5", "group": "O(W), which leaves", "length_ang": 1.882, "bond_order": 0.83, "charge": -0.81, "hydrogen_bonds_accepted": 0}, {"atoms": "W6–O7", "group": "O", "length_ang": 1.765, "bond_order": 1.48, "charge": -0.74, "hydrogen_bonds_accepted": 1, "angle_from_the_leaving_atom": 96}, {"atoms": "W6–O8", "group": "O", "length_ang": 1.731, "bond_order": 1.66, "charge": -0.68, "hydrogen_bonds_accepted": 1, "angle_from_the_leaving_atom": 110}, {"atoms": "W6–O9", "group": "OH", "length_ang": 1.912, "bond_order": 0.83, "charge": -0.81, "hydrogen_bonds_accepted": 0, "angle_from_the_leaving_atom": 136}, {"atoms": "W6–O10", "group": "O(P)", "length_ang": 3.029, "bond_order": 0.04, "charge": -1.02, "hydrogen_bonds_accepted": 1, "angle_from_the_leaving_atom": 79}, {"atoms": "W6–O16", "group": "OH₂", "length_ang": 2.274, "bond_order": 0.27, "charge": -0.76, "hydrogen_bonds_accepted": 0, "angle_from_the_leaving_atom": 78}]}, {"point": "intermediate 1", "what": "an intermediate with the bond whole, and a new group other than water on the metal", "molecules": "W₂H₁₁PO₁₄ + 3 H₂O", "free_energy_at_25_C_kJ_per_mol": {"ωB97M-V": -61.2, "PBE0-D3(BJ)": -40.6, "r²SCAN-D4": -60.8, "LC-ωPBE-D3(BJ)": -66.2, "ωB97M-V in C-PCM": -109.4}, "energy_without_thermal_terms_by_ωB97M-V_kJ_per_mol": -146.7, "centre": "W6", "centre's_charge": 2.13, "centre's_neighbours": [{"atoms": "W6–O5", "group": "O(W), which leaves", "length_ang": 1.896, "bond_order": 0.82, "charge": -0.8, "hydrogen_bonds_accepted": 0}, {"atoms": "W6–O7", "group": "O", "length_ang": 1.716, "bond_order": 1.8, "charge": -0.61, "hydrogen_bonds_accepted": 0, "angle_from_the_leaving_atom": 101}, {"atoms": "W6–O8", "group": "OH", "length_ang": 1.914, "bond_order": 0.85, "charge": -0.77, "hydrogen_bonds_accepted": 1, "angle_from_the_leaving_atom": 90}, {"atoms": "W6–O9", "group": "OH", "length_ang": 1.901, "bond_order": 0.9, "charge": -0.78, "hydrogen_bonds_accepted": 0, "angle_from_the_leaving_atom": 160}, {"atoms": "W6–O10", "group": "O(P)", "length_ang": 2.032, "bond_order": 0.51, "charge": -0.95, "hydrogen_bonds_accepted": 0, "angle_from_the_leaving_atom": 85}, {"atoms": "W6–O16", "group": "OH₂", "length_ang": 2.346, "bond_order": 0.22, "charge": -0.76, "hydrogen_bonds_accepted": 0, "angle_from_the_leaving_atom": 79}]}, {"point": "saddle 2", "what": "Between the two ends of its descents, W6–O5 breaks.", "unstable_mode_per_cm": "13i", "that_mode_mostly_changes": ["O5–W6"], "free_energy_at_25_C_kJ_per_mol": {"ωB97M-V": -22.0, "PBE0-D3(BJ)": -3.3, "r²SCAN-D4": -21.7, "LC-ωPBE-D3(BJ)": -27.5, "ωB97M-V in C-PCM": -44.2}, "energy_without_thermal_terms_by_ωB97M-V_kJ_per_mol": -108.6, "centre": "W6", "centre's_charge": 2.08, "centre's_neighbours": [{"atoms": "W6–O5", "group": "O(W), which leaves", "length_ang": 3.023, "bond_order": 0.05, "charge": -0.74, "hydrogen_bonds_accepted": 2}, {"atoms": "W6–O7", "group": "O", "length_ang": 1.726, "bond_order": 1.72, "charge": -0.68, "hydrogen_bonds_accepted": 0, "angle_from_the_leaving_atom": 176}, {"atoms": "W6–O8", "group": "O", "length_ang": 1.735, "bond_order": 1.67, "charge": -0.71, "hydrogen_bonds_accepted": 0, "angle_from_the_leaving_atom": 75}, {"atoms": "W6–O9", "group": "OH", "length_ang": 1.918, "bond_order": 0.79, "charge": -0.78, "hydrogen_bonds_accepted": 1, "angle_from_the_leaving_atom": 80}, {"atoms": "W6–O10", "group": "O(P)", "length_ang": 2.027, "bond_order": 0.5, "charge": -0.97, "hydrogen_bonds_accepted": 0, "angle_from_the_leaving_atom": 71}, {"atoms": "W6–O16", "group": "OH₂", "length_ang": 2.108, "bond_order": 0.43, "charge": -0.71, "hydrogen_bonds_accepted": 0, "angle_from_the_leaving_atom": 81}]}, {"point": "the products' complex", "molecules": "WH₇PO₉ + WH₆O₆ + 2 H₂O", "free_energy_at_25_C_kJ_per_mol": {"ωB97M-V": -51.9, "PBE0-D3(BJ)": -31.0, "r²SCAN-D4": -51.0, "LC-ωPBE-D3(BJ)": -55.6, "ωB97M-V in C-PCM": -89.0}, "energy_without_thermal_terms_by_ωB97M-V_kJ_per_mol": -137.2, "centre": "W6", "centre's_charge": 2.07, "centre's_neighbours": [{"atoms": "W6–O5", "group": "O(W), which leaves", "length_ang": 7.039, "bond_order": 0, "charge": -0.72, "hydrogen_bonds_accepted": 0}, {"atoms": "W6–O7", "group": "O", "length_ang": 1.744, "bond_order": 1.61, "charge": -0.7, "hydrogen_bonds_accepted": 1}, {"atoms": "W6–O8", "group": "O", "length_ang": 1.73, "bond_order": 1.7, "charge": -0.69, "hydrogen_bonds_accepted": 0}, {"atoms": "W6–O9", "group": "OH", "length_ang": 1.92, "bond_order": 0.81, "charge": -0.81, "hydrogen_bonds_accepted": 0}, {"atoms": "W6–O10", "group": "O(P)", "length_ang": 1.999, "bond_order": 0.56, "charge": -0.94, "hydrogen_bonds_accepted": 0}, {"atoms": "W6–O16", "group": "OH₂", "length_ang": 2.384, "bond_order": 0.2, "charge": -0.73, "hydrogen_bonds_accepted": 1}, {"atoms": "W6–O19", "group": "OH₂", "length_ang": 2.228, "bond_order": 0.29, "charge": -0.74, "hydrogen_bonds_accepted": 0}]}], "barrier": {"at_25_C_kJ_per_mol": {"ωB97M-V": 39.2, "PBE0-D3(BJ)": 37.3, "r²SCAN-D4": 39.1, "LC-ωPBE-D3(BJ)": 38.7, "ωB97M-V in C-PCM": 65.1}, "range_over_the_methods_kJ_per_mol": 27.8, "that_range_as_percent_of_ωB97M-V's_barrier": 71, "by_ωB97M-V_it_runs": "from intermediate 1 to saddle 2", "its_parts_by_ωB97M-V_kJ_per_mol": {"energy_in_a_vacuum": 138.7, "the_continuum": -100.6, "zero_point_energy": -0.5, "thermal_enthalpy": -2.0, "minus_T_times_entropy": 3.5}, "the_same_rise_by_the_structures'_B3LYP-D4_kJ_per_mol": 39.0}, "rates": [{"celsius": 25, "barrier_by_ωB97M-V_kJ_per_mol": 39.2, "log10_of_the_rate_per_second_with_1_mol_per_L_of_etchant": {"ωB97M-V": 5.9, "PBE0-D3(BJ)": 6.3, "r²SCAN-D4": 5.9, "LC-ωPBE-D3(BJ)": 6.0, "ωB97M-V in C-PCM": 1.4}}, {"celsius": 80, "barrier_by_ωB97M-V_kJ_per_mol": 40.0, "log10_of_the_rate_per_second_with_1_mol_per_L_of_etchant": {"ωB97M-V": 7.0, "PBE0-D3(BJ)": 7.2, "r²SCAN-D4": 7.0, "LC-ωPBE-D3(BJ)": 7.0, "ωB97M-V in C-PCM": 3.1}}, {"celsius": 160, "barrier_by_ωB97M-V_kJ_per_mol": 41.3, "log10_of_the_rate_per_second_with_1_mol_per_L_of_etchant": {"ωB97M-V": 8.0, "PBE0-D3(BJ)": 8.2, "r²SCAN-D4": 8.0, "LC-ωPBE-D3(BJ)": 8.0, "ωB97M-V in C-PCM": 4.8}}], "net_reaction": {"about": "That bond's reaction with the neutral reagent, between separate molecules in the continuum with no explicit water, each at 1 mol/L but for water, which is pure. Against eight measured equilibria, ωB97M-V's net reactions are 28 kJ/mol (109%) too favourable for the four in which HF replaces a borate's OH, and 6 (47%) off on average for the rest.", "smiles": "O=P(O)(O)O + [O]=[W](=[O])([OH])[O][W](=[O])(=[O])[OH] >> O=P(O)(O)[O][W](=[O])(=[O])[OH] + [O]=[W](=[O])([OH])[OH]", "free_energy_at_25_C_kJ_per_mol": {"ωB97M-V": 14.0, "PBE0-D3(BJ)": 14.7, "r²SCAN-D4": 15.7, "LC-ωPBE-D3(BJ)": 13.2, "CCSD(T)": 20.1, "ωB97M-V in C-PCM": 14.7}, "energy_without_thermal_terms_by_ωB97M-V_kJ_per_mol": 14.9}, "other_saddles_or_held_points": {"about": "These are the structures' own B3LYP-D4 energies, with no thermal terms, above the reactants' complex. None is on the paths above.", "list": [{"between": ["intermediate 1", "an intermediate with the bond whole, and a new group other than water on the metal"], "is_a_saddle": true, "energy_kJ_per_mol": 3.0, "changing_bonds_ang": ["O–H 1.14", "O–H 1.29"]}, {"between": ["intermediate 1", "a side reaction's product"], "is_a_saddle": true, "energy_kJ_per_mol": 11.3, "changing_bonds_ang": ["W–O 2.63", "O–H 1.21", "O–H 1.20"]}, {"between": ["the reactants' complex", "an intermediate with the bond whole, and a new group other than water on the metal"], "is_a_saddle": true, "energy_kJ_per_mol": 22.7, "changing_bonds_ang": ["W–O 3.31"]}, {"between": ["the products' complex", "a side reaction's product"], "is_a_saddle": true, "energy_kJ_per_mol": 25.7, "changing_bonds_ang": ["W–O 3.71", "O–W 3.33"]}, {"between": ["the products' complex", "an intermediate with the bond whole, and a new group other than water on the metal"], "is_a_saddle": false, "energy_kJ_per_mol": 27.3, "changing_bonds_ang": ["O–W 3.66"]}]}, "starts_in_the_search": 9548, "doubts": ["Some of these results are doubtful; see the notes after them."], "series": ["MO₂(OH)–OMO₂OH, in which what changes is the element M", "WO₂(OH)–OWO₂OH with each etchant"], "structures_ang": {"the separate cluster": ["O -0.228 2.588 -0.839", "W -0.956 1.049 -1.123", "O -0.570 0.574 -2.736", "O -2.811 1.260 -0.918", "O -0.239 -0.227 0.076", "W 1.154 -0.671 1.278", "O 2.332 -1.953 0.576", "O 2.083 0.738 1.639", "O 0.449 -1.233 2.748", "H -3.438 0.774 -1.482", "H 2.223 -2.899 0.780"], "the reactants' complex": ["O 2.037 -1.351 -0.259", "W 0.754 -1.104 -1.436", "O 0.227 -2.725 -1.817", "O 1.789 -0.780 -3.019", "O -0.649 -0.623 -0.218", "W -2.498 -0.791 0.249", "O -2.802 0.761 0.988", "O -3.127 -0.619 -1.377", "O -3.955 -1.730 1.111", "O 0.481 -0.014 3.090", "P 1.527 0.835 2.469", "O 2.241 1.653 3.623", "O 0.986 1.854 1.407", "O 2.695 0.089 1.752", "O -0.871 -0.271 -2.875", "O -2.050 -3.021 -0.299", "O -1.296 2.841 1.795", "O -1.430 -1.547 2.128", "O 1.007 1.165 -1.256", "O 3.138 1.638 -2.871", "H -0.685 -0.965 2.458", "H -4.129 -2.655 0.880", "H 2.442 -0.482 0.945", "H -1.848 -3.578 0.470", "H 1.037 1.469 -0.319", "H -1.788 -0.392 -2.529", "H 2.927 2.280 3.332", "H 1.802 1.525 -1.715", "H -1.265 -3.099 -0.894", "H -1.457 3.597 1.208", "H -1.920 2.132 1.496", "H -2.021 -1.698 2.882", "H 3.117 2.305 -3.576", "H -0.854 -0.655 -3.766", "H 4.049 1.642 -2.535", "H 2.341 0.030 -3.107", "H 0.049 2.282 1.586"], "saddle 1": ["O -2.269 -0.565 -0.868", "W -0.741 -0.357 -1.714", "O -1.066 -1.429 -3.288", "O -0.219 -2.498 -0.944", "O 0.335 0.138 -0.203", "W 1.348 0.536 1.333", "O 1.597 -1.139 1.829", "O 2.926 1.076 0.871", "O 0.999 1.274 3.063", "O -1.312 -0.183 2.590", "P -1.762 -1.580 2.351", "O -2.910 -1.752 1.310", "O -0.582 -2.503 1.853", "O -2.331 -2.194 3.686", "O -0.909 1.184 -2.495", "O 0.493 2.578 0.809", "O -2.127 1.997 1.114", "O 0.987 3.135 -1.770", "O 1.373 -0.672 -2.478", "O 3.080 1.288 -1.904", "H 0.709 -2.747 -1.087", "H 0.213 0.869 3.479", "H -2.617 -3.125 3.649", "H -2.711 -1.313 0.410", "H -0.384 -2.617 0.016", "H -1.074 -2.393 -3.178", "H 0.281 2.576 -2.153", "H -0.499 2.510 0.895", "H 0.669 2.822 -0.145", "H 3.947 1.316 -2.337", "H -1.917 1.212 1.672", "H 1.801 2.605 -1.913", "H -2.385 1.606 0.263", "H 1.426 -0.862 -3.428", "H 2.046 0.043 -2.282", "H 3.251 1.221 -0.940", "H 0.333 -2.057 1.935"], "intermediate 1": ["O 2.541 -1.096 -0.389", "W 1.445 -0.663 -1.692", "O 0.563 -2.130 -2.018", "O 2.631 -0.792 -3.216", "O 0.161 0.269 -0.614", "W -1.206 0.837 0.570", "O -1.621 2.355 -0.112", "O -2.488 -0.215 -0.386", "O -2.256 0.963 2.150", "O 0.316 1.449 1.770", "P 1.847 1.539 1.841", "O 2.070 2.136 3.294", "O 2.483 2.356 0.767", "O 2.454 0.089 1.941", "O 0.264 0.508 -3.255", "O -0.606 -1.212 1.544", "O -1.596 -2.764 -0.455", "O -1.761 -0.964 4.023", "O 2.416 1.425 -1.687", "O -2.365 0.493 -3.056", "H -2.476 -1.529 4.357", "H -2.175 0.340 2.913", "H 2.528 -0.393 1.059", "H -0.914 -1.972 0.998", "H 2.445 1.826 -0.767", "H 0.476 0.261 -4.168", "H 2.992 2.365 3.505", "H 1.942 2.059 -2.248", "H -0.960 -1.340 2.452", "H -0.856 -2.719 -1.104", "H -2.015 -3.631 -0.557", "H -1.218 -0.745 4.796", "H -2.514 0.274 -2.107", "H -0.740 0.524 -3.180", "H -2.748 1.377 -3.174", "H 3.284 -0.084 -3.337", "H -2.344 -1.195 -0.456"], "saddle 2": ["O -2.397 2.293 -0.901", "W -2.206 0.615 -0.536", "O -2.284 -1.673 -0.317", "O -1.073 0.170 -2.054", "O -0.981 0.592 0.737", "W 1.177 -1.440 1.328", "O 2.484 -2.511 1.677", "O -0.036 -1.720 2.536", "O 0.242 -2.356 -0.074", "O 1.848 -0.189 -0.119", "P 1.981 1.239 -0.701", "O 1.092 2.188 0.204", "O 1.341 1.217 -2.140", "O 3.373 1.753 -0.757", "O -3.752 0.038 -2.164", "O 1.869 0.126 2.558", "O -0.235 1.487 3.282", "O 0.421 -2.058 -2.717", "O 4.079 1.384 1.920", "O -3.811 0.401 0.510", "H 0.390 0.880 -2.154", "H -2.689 -2.163 -1.050", "H -0.769 -0.742 -2.262", "H 2.702 0.651 2.323", "H -1.356 -2.032 -0.205", "H -3.414 -0.466 -2.923", "H 0.253 1.736 0.489", "H -4.558 -0.416 -1.866", "H 1.147 0.741 2.905", "H -0.707 1.254 2.454", "H -0.156 2.453 3.265", "H 1.201 -1.681 -3.155", "H 0.505 -2.283 -1.029", "H 0.184 -2.843 -3.236", "H 4.174 2.236 2.374", "H -4.021 -0.491 0.831", "H 3.982 1.608 0.965"], "the products' complex": ["O -1.921 -1.468 -0.982", "W -3.052 -0.171 -0.702", "O -3.578 -0.636 1.093", "O -2.300 1.055 -2.057", "O -4.491 -0.631 -1.559", "W 2.210 -1.892 0.188", "O 3.871 -1.388 0.013", "O 2.107 -3.377 -0.693", "O 2.373 -2.523 1.995", "O 1.452 -0.754 -1.271", "P 1.173 0.694 -1.757", "O 2.430 1.178 -2.551", "O 0.798 1.580 -0.599", "O 0.077 0.643 -2.863", "O -1.595 1.061 0.530", "O 1.879 0.150 1.371", "O -0.532 -0.232 2.686", "O 4.672 0.857 -1.336", "O 0.056 -1.998 0.745", "O -4.160 1.818 -0.209", "H 4.854 1.575 -0.709", "H 1.662 -3.078 2.353", "H -0.882 0.825 -2.543", "H 2.721 0.505 1.699", "H -4.349 -0.208 1.496", "H -0.741 1.303 0.082", "H 3.328 1.081 -2.066", "H -1.338 0.643 1.387", "H 1.500 0.843 0.762", "H -0.776 -0.326 3.619", "H 0.400 0.064 2.656", "H -2.610 1.974 -2.086", "H -5.108 1.738 -0.012", "H 4.494 0.062 -0.779", "H -0.617 -1.812 0.038", "H -3.771 2.323 0.525", "H -0.233 -1.476 1.536"]}, "notes_on_the_results": {"doubts": ["For saddle 2: the surface is so flat that the vibrations don't confirm it as a saddle."]}, "run_times": ["search by a learned potential (OrbMol-v2) plus a model of solvation (37 atoms): 916 s on 32 vCPUs (AMD EPYC).", "convergence of saddles, with the descents to their ends, by B3LYP-D4 in C-PCM water, in PySCF, 13 runs (37 atoms): 898 to 3,073 s each on 16 vCPUs (AMD EPYC, Intel Xeon).", "relaxation of the lowest candidates by B3LYP-D4 in C-PCM water, in PySCF, 8 runs (37 atoms): 981 to 2,105 s each on 16 vCPUs (AMD EPYC, Intel Xeon).", "search by a learned potential (OrbMol-v2) plus a model of solvation, 7 runs (11 to 37 atoms): 97 to 2,522 s each on 16 vCPUs (AMD EPYC).", "vibrations by B3LYP-D4 in C-PCM water, in PySCF, 14 runs (37 atoms): 1,534 to 3,053 s each on 32 vCPUs (AMD EPYC, Intel Xeon).", "def2-TZVPD single points in PySCF, in four functionals in SMD water, and in ωB97M-V also in C-PCM and a vacuum, 13 runs (37 atoms): 1,425 to 2,117 s each on 16 vCPUs (AMD EPYC, Intel Xeon).", "relaxation of the lowest candidates by B3LYP-D4 in C-PCM water, in PySCF, 4 runs (11 to 26 atoms): 303 to 778 s each on 8 vCPUs (AMD EPYC, Intel Xeon).", "vibrations by B3LYP-D4 in C-PCM water, in PySCF, 4 runs (11 to 26 atoms): 156 to 778 s each on 16 vCPUs (AMD EPYC, Intel Xeon).", "def2-TZVPD single points in PySCF, in four functionals in SMD water, and in ωB97M-V also in C-PCM and a vacuum, 6 runs (7 to 26 atoms): 119 to 909 s each on 4 vCPUs (AMD EPYC).", "search by a learned potential (OrbMol-v2) plus a model of solvation, 2 runs (7 to 8 atoms): 144 to 161 s each on 4 vCPUs (AMD EPYC).", "relaxation of the lowest candidates by B3LYP-D4 in C-PCM water, in PySCF, 2 runs (7 to 8 atoms): 66 to 78 s each on 4 vCPUs (AMD EPYC).", "vibrations by B3LYP-D4 in C-PCM water, in PySCF, 2 runs (7 to 8 atoms): 67 to 79 s each on 4 vCPUs (AMD EPYC)."]}